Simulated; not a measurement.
{"formula": "Au4SnP10", "space_group": "R3m", "property": "Bader charges", "method": {"name": "r²SCAN, with Bader's analysis of the density", "program": "our DFT code", "known_error": "In our tests on over 100 crystals, our DFT code's and VASP's mean charges of an element differed by 0.01 e in the median, and by about 0.3 e at most, in perchlorates, where our DFT code's match a calculation with all the electrons."}, "notes": ["Sites are numbered by element in the order of the structure's list, and are given only where an element's atoms differ by 0.05 e or more.", "A Bader charge is not an oxidation state: in a salt it's usually smaller, and in an alloy it also counts how the atoms share the space.", "Our own script averages the atoms' charges, and gives any maximum of the density on a bond between two like atoms of a non-metal or metalloid to those atoms.", "Electrons between the atoms, as in an electride, count as an atom's unless the density has a maximum there.", "The values leave out spin–orbit coupling."], "values": {"mean_charges_e": {"Au": -0.2, "Sn": 0.96, "P": -0.01}, "charges_of_unlike_sites_e": {"P1": 0.01, "P2": -0.12, "P3": 0.07, "P4": 0.0}, "mean_basin_volumes_Å3": {"Au": 23.5, "Sn": 20.0, "P": 18.0}}, "structure": {"cell": {"a": 7.433, "c": 18.408}, "sites": [["Au", "3a", 0, 0, 0], ["Au", "9b", 0.143, 0.857, 0.4637], ["Sn", "3a", 0, 0, 0.58], ["P", "3a", 0, 0, 0.1301], ["P", "9b", 0.1575, 0.8425, 0.3315], ["P", "9b", 0.1734, 0.8266, 0.8351], ["P", "9b", 0.1739, 0.8261, 0.9541]], "relaxed_in": "r²SCAN", "starting_structure": "a calculated one, made by putting other elements into a structure from the Materials Project or the Crystallography Open Database and relaxing it with the learned potential PET-OMat"}, "ground_state": {"method": "r²SCAN", "program": "our DFT code", "energy_above_hull_meV_per_atom": 1, "magnetic_order": "none"}, "run_times": {"this_property": ["Our DFT code, r²SCAN single point with Bader charges (15 atoms, 7×7×7 k-mesh): 14 s on 16 vCPUs (AMD EPYC)."]}}